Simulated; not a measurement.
{"property": "formation energy and charge levels of a defect in a 2D semiconductor or insulator", "host": "monolayer PtSe₂ (1T)", "formula": "PtSe2", "defect": "Sn on a site of Se", "symbol": "Sn_Se", "series": ["Atoms on a site of Se, in monolayer PtSe₂, with what is put in changing", "Monolayers with Sn on the site of an anion, with the host changing"], "method": "Plane-wave PAW DFT in our DFT code, on a free-standing monolayer that repeats only in its plane, with no symmetry and no vibrations. r²SCAN+rVV10 made 87 rough relaxations in a cell of 36 sites at one k-point, from different sites, remade bonds, random moves and net spins, and from the lowest neutral shapes among 120 relaxations in the learned potential PET-MAD and in another. r²SCAN+rVV10 relaxed the lowest few at each charge in the main cell of 75 sites at Γ, and HSE06, which has no dispersion here, relaxed the lowest few of those, and each charge's shape at the next. r²SCAN+rVV10 also tried HSE06's lowest. rev-vdW-DF2 relaxed only r²SCAN+rVV10's lowest, or failing that HSE06's. Each of these three functionals has its own lattice, which is held. Forces were brought under 0.025 eV/Å. The charges from −2 to +2 were tried. The screened hybrid is a single point on HSE06's structure. It is r²SCAN with a share of exact exchange that follows the sheet's calculated screening, from 6% at short range to 100% at long range. Spin–orbit coupling is only in the values that name it, which are single points with any moment along the normal. Each listed charge's lowest state in the main cell was tested by our DFT code's search for lower electronic states. A charged cell is corrected to a lone defect by our own form of the dielectric-slab correction (after Komsa and others, Phys. Rev. X 4, 031044), with r²SCAN+rVV10's static polarisabilities and the far atoms' potentials.", "lab_check_and_known_error": "This kind missed its lab check for levels, sites and ionisation energies, and passed it for the type of doping. The levels were measured by tunnelling in Mo and W dichalcogenides on substrates, while these sheets are free, and are themselves uncertain by 0.1 to 0.35 eV. With spin–orbit shifts added, HSE06's one-electron levels missed 21 measured depths by 0.30 eV on average (14% of the gap, against a mark of 10%), mostly by being shallower, and ordered 87% of clearly different pairs rightly. Its charge transition levels missed 12 by 0.29 eV (15%), the screened hybrid's by 0.27 (14%), and both ordered only 55% rightly. HSE06 had the measured type of doping in 24 of 26 cases, and the site, shape or spin in 10 of 14, some of them measured on thicker crystals, and two hosts' ionisation energies missed by 3% on average. Before doubtful measurements were set aside those were 25 of 29, 10 of 15 and, for three hosts, 6%. No formation energy was checked against a measurement. In r²SCAN+rVV10, and mostly in Mo and W dichalcogenides, a cell about twice as large moved formation energies and levels by 0.02 eV on average (under 1% of the mean energy or gap), though a shallow carrier's can move by 0.2. In that functional VASP repeated 49 formation energies to 0.02 eV on average (0.7% of their mean size), and 99 levels to under 0.01 eV (0.3% of the gap). In 59 cases from across this kind, a search with three times the starts found an HSE06 state that was over 0.1 eV lower (4% of a typical gap) at 10 of 195 charges, by up to 0.85 eV, though at none in a Mo or W dichalcogenide.", "definitions": "A defect counts as named while its guests stay near their sites and no other atom leaves its own by most of a bond. Other defects of the same atoms, such as swaps, weren't searched in full. Charge transition levels are thermodynamic, between the lowest shapes and spins found at each charge, and include the weakly screened energy of charging a sheet in vacuum. Of the band gaps, only the screened hybrid's and G₀W₀'s have that energy too, so a level just beyond another method's edge (a negative depth) can be inside a free sheet's gap. The screened hybrid's depths can be a few tenths of an eV too large, as its gap is mostly wider than G₀W₀'s and lacks spin–orbit coupling. A substrate or a dielectric would narrow the gap, and make donors and acceptors shallower. A carrier spreads over the cell if its mean weight on the outer half of the atoms is over 60% of that on all. A charge that is only such a carrier isn't counted, and a method that doesn't hold a charge has no value for its levels. A defect that is positive at mid-gap acts as a donor, and one that is negative as an acceptor, while a neutral one may still be a deep trap. There two charges are given where a level lies within 0.1 eV, and a neutral defect's spread carrier counts as given up. The screening length is 2π times the in-plane polarisability. One-electron levels are Kohn–Sham eigenvalues above that method's valence band, aligned by the far atoms with no charge correction. They're among the ten bands on either side of the last filled one, less those that spread over the cell. Without spin or spin–orbit coupling each holds two electrons. HSE06's solid reservoirs have r²SCAN+rVV10's cells, which are scaled to its own minimum unless they hold layers, chains or molecules. In a limit that is rich in one of the host's elements, the monolayer sets the other's, and no further compound is considered. A method in which the monolayer is unstable against its elements has no such limits. Heights count from the bent sheet, and nearest atoms are in Å from the defect's middle, with z along the normal. Moments are Hirshfeld's. A small v is a vacancy.", "notes": ["HSE06 suits metals poorly, so its formation energies that rest on metallic Pt are less sure, though the levels don't rest on that. In HSE06, r²SCAN+rVV10 and rev-vdW-DF2 that metal has a cohesion of about 4.9, 6.1 and 5.9 eV an atom.", "Sn_Se(+2) is counted, in r²SCAN+rVV10 and the runs that start from it, with another shape. There: One Sn lies 0.69 Å outwards from a site of Se, with 3 Pt at 2.88 Å.", "Sn_Se(+2) fits the model of its charge poorly, so its correction is less sure.", "Sn_Se(0) is counted, in r²SCAN+rVV10 and the runs that start from it, with a net spin of 2 μB (but nearer 0 with spin–orbit coupling, where it's free) and another shape. There: One Sn lies 0.46 Å outwards from a site of Se, with 3 Pt at 2.75 Å.", "Sn_Se(0) has another spin within 0.05 eV in HSE06, so its spin is undecided.", "Sn_Se(-2) fits the model of its charge poorly, so its correction is less sure.", "In the screened hybrid the charge -2 is stable over less than 0.15 eV, which is within the method's error."], "host_values": {"lattice_constants_Å": {"HSE06": [3.692], "r²SCAN+rVV10": [3.684], "rev-vdW-DF2": [3.719]}, "bonds_in_HSE06_Å": {"Pt–Se": [2.5]}, "band_gap_eV": {"HSE06": 1.98, "screened hybrid": 2.47, "r²SCAN+rVV10": 1.57, "rev-vdW-DF2": 1.3, "r²SCAN+rVV10 with spin–orbit coupling": 1.4, "G₀W₀ from r²SCAN, on HSE06's structure": 2.35}, "valence_band_from_the_vacuum_eV": {"HSE06": -6.13, "screened hybrid": -6.44, "r²SCAN+rVV10": -5.95, "rev-vdW-DF2": -5.86, "r²SCAN+rVV10 with spin–orbit coupling": -5.75}, "static_screening_length_in_r²SCAN+rVV10_Å": 45.9, "formation_energy_eV_per_formula_unit": {"HSE06": -1.55, "r²SCAN+rVV10": -1.06, "rev-vdW-DF2": -0.88}}, "formation_energy_when_neutral_eV": {"caution": "Some of these results are doubtful; see the notes after them.", "from α-Sn and solid Se (P3_121)": {"HSE06": 1.62, "r²SCAN+rVV10": 1.52, "rev-vdW-DF2": 1.25}, "on the two limits": "They are lower bounds, since a guest's own compounds with the host's elements may form first, which can raise them by several eV.", "Pt-rich, with Sn from α-Sn": {"HSE06": 0.84, "r²SCAN+rVV10": 0.99, "rev-vdW-DF2": 0.81}, "Se-rich, with Sn from α-Sn": {"HSE06": 1.62, "r²SCAN+rVV10": 1.52, "rev-vdW-DF2": 1.25}, "notes_on_the_results": {"caution": ["At the charge 0, r²SCAN+rVV10 has another shape or spin than HSE06, and rev-vdW-DF2 starts from that."]}}, "charge_with_the_Fermi_level_at_mid_gap": {"HSE06": "0", "screened hybrid": "0", "r²SCAN+rVV10": "0", "rev-vdW-DF2": "0"}, "charges_stable_within_the_gap": {"HSE06": [1, 0, -1], "screened hybrid": [1, 0, -1, -2]}, "charge_transition_levels": [{"transition": "(+2/+1)", "caution": "Some of these results are doubtful; see the notes after them.", "from_the_vacuum_eV": {"HSE06": -6.54, "screened hybrid": -6.63, "r²SCAN+rVV10": -6.52, "rev-vdW-DF2": -6.45, "r²SCAN+rVV10 with spin–orbit coupling": -6.54}, "above_the_valence_band_eV": {"HSE06": -0.4, "screened hybrid": -0.19, "r²SCAN+rVV10": -0.57, "rev-vdW-DF2": -0.58, "r²SCAN+rVV10 with spin–orbit coupling": -0.79}, "below_the_conduction_band_eV": {"HSE06": 2.38, "screened hybrid": 2.66, "r²SCAN+rVV10": 2.14, "rev-vdW-DF2": 1.89, "r²SCAN+rVV10 with spin–orbit coupling": 2.18}, "notes_on_the_results": {"caution": ["At the charge +2, r²SCAN+rVV10 has another shape or spin than HSE06, and rev-vdW-DF2 starts from that."]}}, {"transition": "(+1/0)", "caution": "Some of these results are doubtful; see the notes after them.", "from_the_vacuum_eV": {"HSE06": -5.85, "screened hybrid": -5.82, "r²SCAN+rVV10": -5.76, "rev-vdW-DF2": -5.69, "r²SCAN+rVV10 with spin–orbit coupling": -5.71}, "above_the_valence_band_eV": {"HSE06": 0.28, "screened hybrid": 0.62, "r²SCAN+rVV10": 0.19, "rev-vdW-DF2": 0.17, "r²SCAN+rVV10 with spin–orbit coupling": 0.04}, "below_the_conduction_band_eV": {"HSE06": 1.7, "screened hybrid": 1.85, "r²SCAN+rVV10": 1.38, "rev-vdW-DF2": 1.13, "r²SCAN+rVV10 with spin–orbit coupling": 1.35}, "notes_on_the_results": {"caution": ["At the charge 0, r²SCAN+rVV10 has another shape or spin than HSE06, and rev-vdW-DF2 starts from that."]}}, {"transition": "(0/-1)", "caution": "Some of these results are doubtful; see the notes after them.", "from_the_vacuum_eV": {"HSE06": -4.99, "screened hybrid": -5.01, "r²SCAN+rVV10": -4.91, "rev-vdW-DF2": -4.88, "r²SCAN+rVV10 with spin–orbit coupling": -4.91}, "above_the_valence_band_eV": {"HSE06": 1.15, "screened hybrid": 1.43, "r²SCAN+rVV10": 1.04, "rev-vdW-DF2": 0.98, "r²SCAN+rVV10 with spin–orbit coupling": 0.84}, "below_the_conduction_band_eV": {"HSE06": 0.83, "screened hybrid": 1.04, "r²SCAN+rVV10": 0.53, "rev-vdW-DF2": 0.32, "r²SCAN+rVV10 with spin–orbit coupling": 0.55}, "notes_on_the_results": {"caution": ["At the charge 0, r²SCAN+rVV10 has another shape or spin than HSE06, and rev-vdW-DF2 starts from that."]}}, {"transition": "(-1/-2)", "from_the_vacuum_eV": {"HSE06": -4.08, "screened hybrid": -4.06, "r²SCAN+rVV10": -4.02, "rev-vdW-DF2": -4.07, "r²SCAN+rVV10 with spin–orbit coupling": -3.96}, "above_the_valence_band_eV": {"HSE06": 2.05, "screened hybrid": 2.38, "r²SCAN+rVV10": 1.93, "rev-vdW-DF2": 1.79, "r²SCAN+rVV10 with spin–orbit coupling": 1.79}, "below_the_conduction_band_eV": {"HSE06": -0.08, "screened hybrid": 0.1, "r²SCAN+rVV10": -0.36, "rev-vdW-DF2": -0.48, "r²SCAN+rVV10 with spin–orbit coupling": -0.39}}], "agreement_of_the_methods": "HSE06, r²SCAN+rVV10 and rev-vdW-DF2 agree on the sign of the formation energy from the elements, and span 0.37 eV, or 23% of the largest. HSE06, screened hybrid, r²SCAN+rVV10 and rev-vdW-DF2 agree on its charge at mid-gap. From the vacuum, the 4 functionals' (+2/+1) levels span 0.18 eV, or 9% of HSE06's gap. From the vacuum, the 4 functionals' (+1/0) levels span 0.16 eV, or 8% of HSE06's gap. From the vacuum, the 4 functionals' (0/-1) levels span 0.13 eV, or 7% of HSE06's gap. From the vacuum, the 4 functionals' (-1/-2) levels span 0.06 eV, or 3% of HSE06's gap.", "states": [{"charge": 2, "method": "HSE06", "net_spin_μB": 0, "structure": "One Sn lies 0.94 Å outwards and 0.86 Å sideways from a site of Se, with 2 Pt at 2.88 Å and 2 Se at 2.98 Å. From it, that site's other neighbours are 1 Pt at 3.71 Å.", "Bader_charges_e": ["Sn +0.89"], "one_electron_levels_in_the_gap_eV": {"HSE06": ["1.07: empty, 57% on Se, 34% on Pt, 8% on Sn", "1.42: empty, 57% on Se, 42% on Pt"], "r²SCAN+rVV10 with spin–orbit coupling": ["0.35 (×2): empty", "0.58 (×2): empty"]}, "charge_correction_eV": 2.97, "nearest_atoms": ["Sn 0.37 -0.21 2.17", "Pt 1.38 1.21 -0.11", "Pt -0.36 -1.80 -0.11", "Pt -2.16 1.24 -0.11", "Se 1.46 -2.85 1.30", "Se 3.20 0.17 1.30", "Se -0.37 2.34 -1.43", "Se -2.21 -0.85 -1.43", "Se 1.49 -0.86 -1.46", "Se -2.17 -2.87 1.27", "Se 1.40 3.32 1.27", "Se -2.17 3.34 1.25", "Se -3.98 0.21 1.25"], "next_states_found": [{"higher_by_eV": {"HSE06": 0.0}, "net_spin_μB": 0, "structure": "One Sn lies 0.78 Å outwards from a site of Se, with 3 Pt at 2.93 Å."}, {"higher_by_eV": {"HSE06": 0.35}, "net_spin_μB": 2, "structure": "One Sn lies 0.47 Å outwards and 0.25 Å sideways from a site of Se, with 3 Pt at 2.67 (×2) and 2.99 Å."}]}, {"charge": 1, "method": "HSE06", "net_spin_μB": 1, "structure": "One Sn lies 0.59 Å outwards and 0.17 Å sideways from a site of Se, with 3 Pt at 2.76 (×2) and 2.94 Å.", "largest_moments_μB": ["Se 0.35", "Se 0.32", "Se -0.20", "Pt 0.13", "Pt 0.12", "Sn 0.08", "Pt -0.06"], "Bader_charges_e": ["Sn +0.84"], "one_electron_levels_in_the_gap_eV": {"HSE06": ["0.20: up, filled, 71% on Se, 23% on Pt, 6% on Sn", "1.06: up, empty, 57% on Se, 32% on Pt, 11% on Sn", "0.07: down, filled, 63% on Se, 19% on Sn, 18% on Pt", "1.02: down, empty, 59% on Se, 30% on Pt, 11% on Sn", "1.08: down, empty, 61% on Se, 28% on Pt, 11% on Sn"], "r²SCAN+rVV10 with spin–orbit coupling": ["0.13: filled", "0.43: empty", "0.54: empty", "0.65: empty"]}, "charge_correction_eV": 0.74, "nearest_atoms": ["Sn 0.00 0.00 1.84", "Pt -1.91 1.13 -0.09", "Pt 1.63 1.18 -0.06", "Pt -0.18 -2.01 -0.05", "Se 1.65 -0.95 -1.34", "Se -1.99 -0.98 -1.38", "Se -0.14 2.25 -1.40", "Se 3.47 0.10 1.28", "Se 1.66 -3.06 1.28", "Se -3.74 0.07 1.27", "Se -1.92 3.24 1.26", "Se 1.68 3.28 1.25", "Se -1.99 -3.09 1.26"]}, {"charge": 0, "method": "HSE06", "net_spin_μB": 0, "structure": "One Sn lies 0.10 Å inwards from a site of Se, with 3 Pt at 2.55 Å.", "Bader_charges_e": ["Sn +1.02"], "one_electron_levels_in_the_gap_eV": {"HSE06": ["0.31 (×2): up, filled, 73% on Se, 20% on Pt, 7% on Sn", "1.13: up, empty, 43% on Se, 30% on Sn, 28% on Pt", "0.31 (×2): down, filled, 73% on Se, 20% on Pt, 7% on Sn", "1.13: down, empty, 43% on Se, 30% on Sn, 28% on Pt"], "r²SCAN+rVV10 with spin–orbit coupling": ["0.04: filled", "0.28: filled", "0.40: filled", "0.62 (×2): empty"]}, "nearest_atoms": ["Sn 0.00 0.00 1.28", "Pt 0.00 -2.27 0.11", "Pt -1.97 1.13 0.12", "Pt 1.97 1.14 0.12", "Se 0.00 2.11 -1.13", "Se 1.83 -1.05 -1.13", "Se -1.83 -1.05 -1.13", "Se 1.87 -3.29 1.36", "Se -1.87 -3.29 1.36", "Se -1.91 3.27 1.36", "Se -3.79 0.02 1.36", "Se 3.79 0.02 1.36", "Se 1.91 3.27 1.36"], "next_states_found": [{"higher_by_eV": {"HSE06": 0.05}, "net_spin_μB": 2, "structure": "One Sn lies 0.50 Å outwards from a site of Se, with 3 Pt at 2.77 Å."}, {"higher_by_eV": {"HSE06": 0.06}, "net_spin_μB": 2, "structure": "One Sn lies 0.20 Å outwards and 0.09 Å sideways from a site of Se, with 3 Pt at 2.59 and 2.68 (×2) Å."}]}, {"charge": -1, "method": "HSE06", "net_spin_μB": 1, "structure": "One Sn lies 0.10 Å outwards from a site of Se, with 3 Pt at 2.61 Å.", "largest_moments_μB": ["Sn 0.36", "Se 0.10", "Se 0.10", "Se 0.10", "Pt 0.08", "Pt 0.08", "Pt 0.08"], "Bader_charges_e": ["Sn +0.90"], "one_electron_levels_in_the_gap_eV": {"HSE06": ["0.39 (×2): up, filled, 73% on Se, 21% on Pt, 6% on Sn", "0.50: up, filled, 53% on Se, 26% on Sn, 22% on Pt", "0.58 (×2): down, filled, 69% on Se, 22% on Pt, 8% on Sn", "1.33: down, empty, 40% on Se, 31% on Sn, 28% on Pt"], "r²SCAN+rVV10 with spin–orbit coupling": ["0.20: filled", "0.23: filled", "0.40: filled", "0.45: filled", "0.52: filled", "0.86: empty"]}, "charge_correction_eV": 0.71, "nearest_atoms": ["Sn 0.00 0.00 1.45", "Pt 0.00 -2.22 0.07", "Pt -1.92 1.11 0.07", "Pt 1.92 1.11 0.07", "Se 0.00 2.09 -1.17", "Se -1.81 -1.05 -1.17", "Se 1.81 -1.05 -1.17", "Se 3.75 0.02 1.33", "Se 1.89 3.24 1.33", "Se -1.86 -3.26 1.33", "Se -1.89 3.24 1.33", "Se 1.86 -3.26 1.33", "Se -3.75 0.02 1.33"], "next_states_found": [{"higher_by_eV": {"HSE06": 0.11}, "net_spin_μB": 1, "structure": "One Sn lies 0.37 Å outwards and 0.12 Å sideways from a site of Se, with 3 Pt at 2.67 (×2) and 2.83 Å."}]}, {"charge": -2, "method": "HSE06", "net_spin_μB": 0, "structure": "One Sn lies 0.32 Å outwards from a site of Se, with 3 Pt at 2.69 Å.", "Bader_charges_e": ["Sn +0.78"], "one_electron_levels_in_the_gap_eV": {"HSE06": ["0.66 (×3): filled, 65% on Se, 23% on Pt, 13% on Sn"], "r²SCAN+rVV10 with spin–orbit coupling": ["0.40 (×2): filled", "0.62 (×2): filled", "0.66 (×2): filled"]}, "charge_correction_eV": 3.01, "nearest_atoms": ["Sn 0.00 0.00 1.62", "Pt 0.00 -2.16 0.03", "Pt -1.87 1.08 0.02", "Pt 1.87 1.08 0.02", "Se 1.80 -1.04 -1.22", "Se -1.80 -1.04 -1.22", "Se 0.00 2.08 -1.23", "Se 3.72 0.02 1.28", "Se -3.72 0.02 1.28", "Se -1.87 3.21 1.28", "Se 1.84 -3.23 1.28", "Se 1.87 3.21 1.28", "Se -1.84 -3.23 1.28"]}], "lowest_neutral_shapes_of_the_search": [{"method": "r²SCAN+rVV10, roughly, in the small cell", "above_the_lowest_eV": 0.0, "net_spin_μB": 2, "structure": "One Sn lies 0.46 Å outwards from a site of Se, with 3 Pt at 2.73 and 2.75 (×2) Å."}, {"method": "r²SCAN+rVV10, roughly, in the small cell", "above_the_lowest_eV": 0.1, "net_spin_μB": 2, "structure": "One Sn lies 0.21 Å outwards and 0.05 Å sideways from a site of Se, with 3 Pt at 2.62, 2.65 and 2.67 Å."}, {"method": "r²SCAN+rVV10, roughly, in the small cell", "above_the_lowest_eV": 0.16, "net_spin_μB": 0, "structure": "One Sn lies 0.07 Å inwards from a site of Se, with 3 Pt at 2.56 Å."}, {"method": "r²SCAN+rVV10, roughly, in the small cell", "above_the_lowest_eV": 0.86, "net_spin_μB": 0, "structure": "One Pt lies 1.18 Å along the normal and 0.41 Å sideways from a site of Pt, with 3 Se at 2.36 (×2) and 2.48 Å and 1 Sn at 2.64 Å. From it, that site's other neighbours are 2 Se at 3.77 Å. One Sn lies 0.15 Å beyond the sheet's outer plane of atoms, in a hollow, with 1 Pt at 2.64 Å and 2 Se at 2.76 Å. A site of Se is empty, and around it Pt–Pt is 3.64 Å, against 3.68 Å in the perfect sheet. Those two sites are 2.51 Å apart."}], "run_times": ["r²SCAN+rVV10 single point in our DFT code (36 atoms): 16 s on 4 vCPUs (AMD EPYC).", "r²SCAN+rVV10 rough relaxations of the search, up to eight in turn, in our DFT code, 18 runs (36 atoms): 56 to 1,374 s each on 4 vCPUs (AMD EPYC, Intel Xeon).", "relaxations with a learned potential, and not DFT (36 atoms): 6 s on one shared H100.", "relaxations with the learned potential PET-MAD, and not DFT (36 atoms): 61 s on 16 vCPUs (AMD EPYC).", "r²SCAN+rVV10 single point in our DFT code, 7 runs (75 atoms): 33 to 167 s each on 16 vCPUs (AMD EPYC, Intel Xeon).", "r²SCAN+rVV10 relaxation in our DFT code, 12 runs (75 atoms): 75 to 318 s each on 16 vCPUs (AMD EPYC, AMD EPYC 9755, Intel Xeon).", "HSE06 single point in our DFT code (75 atoms): 15 s on one H200.", "HSE06 relaxation in our DFT code, 13 runs (75 atoms): 13 to 31 s each on one H100.", "HSE06 relaxation in our DFT code, 6 runs (75 atoms): 276 to 1,629 s each on 16 vCPUs (AMD EPYC, Intel Xeon).", "HSE06 search for a lower electronic state in our DFT code, 7 runs (75 atoms): 26 to 50 s each on one H100.", "r²SCAN+rVV10 search for a lower electronic state in our DFT code, 7 runs (75 atoms): 157 to 1,742 s each on 16 vCPUs (AMD EPYC, Intel Xeon).", "screened hybrid single point in our DFT code (75 atoms): 23 s on one H200.", "screened hybrid single point with a search for a lower electronic state in our DFT code, 5 runs (75 atoms): 41 to 96 s each on one H100.", "rev-vdW-DF2 single point in our DFT code (75 atoms): 21 s on 16 vCPUs (AMD EPYC).", "rev-vdW-DF2 relaxation with a search for a lower electronic state in our DFT code, 5 runs (75 atoms): 131 to 307 s each on 16 vCPUs (AMD EPYC, Intel Xeon).", "r²SCAN+rVV10 spin–orbit single point in our DFT code (75 atoms): 12 s on one H100.", "r²SCAN+rVV10 spin–orbit single point with a search for a lower electronic state in our DFT code, 5 runs (75 atoms): 21 to 76 s each on one H100."]}